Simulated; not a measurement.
{"formula": "KTbP4O12", "space_group": "P2_1", "property": "orbital make-up of the electronic states", "method": {"name": "r²SCAN, with Löwdin's projections of the states", "program": "our DFT code", "known_error": "In our tests on 61 crystals, our DFT code and VASP agreed within 0.05 eV on a centre and 1 point on a share nine times in ten, but another choice of orbitals often changes a share by 10 to 60% of itself, and typically moves a centre by 0.1 eV, or by 0.3 for an early metal's d and 0.7 for a metal's p."}, "notes": ["Our DFT code projects the states on free atoms' orbitals, made orthogonal by Löwdin's method, and our own script averages over energy, so counts and shares are approximate.", "A shell's centre is the mean energy of the middle 80% of its filled states, over all its element's atoms, and its marks are the means around their 10% and 90% points. Its count includes its share of the bonds, so a formally empty shell has one too.", "Energies are from the valence-band top, and states are counted down to −12 eV, or −17 for K 3p. A shell may have gaps between its marks, so its centre is a mean and needn't be a level. Weight in a distant band can pull a mark far out, and the centre too.", "The shares of the highest filled and the lowest empty state are means over any states that are degenerate with them. Those within 0.3 eV can differ, since a flatter band nearby can outweigh that state.", "The d shell of Tb is wide enough to take in part of the neighbours' states, so its weight in the filled states can be too high.", "The remaining notes are on the crystal's structure and ground state.", "Tb is calculated as trivalent, with its 4f electrons held in the core, so their moment and levels are left out. Its PAW file is pslibrary's, regenerated with an added f projector that was set by agreement with VASP.", "Tb's filled 4f level can really lie above the anions' bands, and narrow the gap greatly.", "The gap in r²SCAN is usually too narrow, unless a real 4f level lies inside it."], "caution": "Some of these results are doubtful; see the notes after them.", "values": {"filled_shells": {"K 3p": {"electrons_per_atom": 6.0, "centre_eV": -10.77, "lower_mark_eV": -10.9, "upper_mark_eV": -10.7}, "Tb 5d": {"electrons_per_atom": 1.1, "centre_eV": -3.73, "lower_mark_eV": -6.0, "upper_mark_eV": -1.2}, "P 3p": {"electrons_per_atom": 1.1, "centre_eV": -5.73, "lower_mark_eV": -10.2, "upper_mark_eV": -1.9}, "O 2p": {"electrons_per_atom": 5.0, "centre_eV": -2.88, "lower_mark_eV": -7.1, "upper_mark_eV": -0.6}}, "shares_within_0.3_eV_of_the_valence_band_top_percent": {"O 2p": 97, "P 3p": 1, "the rest": 2}, "shares_within_0.3_eV_of_the_conduction_band_bottom_percent": {"Tb 5d": 5, "O 2p": 4, "P 3p": 1, "the rest": 90}, "shares_of_the_highest_filled_state_percent": {"O 2p": 98, "P 3p": 1, "the rest": 1}, "shares_of_the_lowest_empty_state_percent": {"Tb 5d": 3, "O 2p": 3, "the rest": 94}}, "structure": {"cell": {"a": 7.245, "b": 8.323, "c": 7.88, "beta": 91.68}, "sites": [["K", "2a", 0.2326, -0.0015, 0.2802], ["Tb", "2a", 0.2631, 0.3131, 0.757], ["P", "2a", 0.0637, 0.9377, 0.9044], ["P", "2a", 0.1158, 0.5656, 0.4006], ["P", "2a", 0.4009, 0.7304, 0.9022], ["P", "2a", 0.4978, 0.4637, 0.3803], ["O", "2a", 0.0264, 0.7205, 0.3529], ["O", "2a", 0.0363, 0.4254, 0.279], ["O", "2a", 0.074, 0.4097, 0.962], ["O", "2a", 0.1106, 0.509, 0.5791], ["O", "2a", 0.1805, 0.0835, 0.9274], ["O", "2a", 0.1886, 0.7804, 0.8895], ["O", "2a", 0.3243, 0.577, 0.3423], ["O", "2a", 0.3334, 0.0659, 0.615], ["O", "2a", 0.4136, 0.5678, 0.8261], ["O", "2a", 0.4655, 0.363, 0.533], ["O", "2a", 0.4739, 0.7594, 0.0782], ["O", "2a", 0.4903, 0.3551, 0.214]], "relaxed_in": "r²SCAN", "starting_structure": "a calculated one from the Materials Project"}, "ground_state": {"method": "r²SCAN", "program": "our DFT code", "energy_above_hull_meV_per_atom": 0, "magnetic_order_without_4f_moments": "none"}, "notes_on_the_results": {"notes": ["What a shell has below the lowest energy that is counted, as in the 2s bands of N, O and F, is left out, so its count can be short. That limit may run through a band here, so the marks and centres of P 3p may depend on it.", "The highest energy at which K 3p holds most of the states is −10.61 eV, with no empty range between that and the next filled states.", "The rest of the states lies in shells that aren't named, such as most elements' outer s, or in no orbital, as between the atoms. At the conduction-band bottom it is so large that the named shells are a poor description. Most metals' empty p shells aren't projected on, so their neighbours' counts and shares take in part of that weight."]}, "run_times": {"this_property": ["Our DFT code, r²SCAN single point with density of states (36 atoms, 48 k-points, 392-point k-mesh for the density of states): 3.0 min on 16 vCPUs (AMD EPYC)."]}}